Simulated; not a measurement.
{"material": "amorphous SiO₂/largely crystalline HfO₂ with an oxide layer of 50% Pr and 50% W", "family": "dipole layers between amorphous silica and largely crystalline hafnia", "design": {"dopant": "Pr", "codopant": "W", "share": 50}, "added_cations_1e14_per_cm2": {"Pr": 3.63, "W": 3.63}, "method": "Learned potentials made this structure. NEP89 quenched the two films, and PET-MAD relaxed them, and then, with every mass set to 25 u, melted the middle of the stack at 5000 K, held it at 3200 K for 4.5 ps, cooled it to 1400 K in 9 ps and then to 100 K, and relaxed it. r²SCAN in our DFT code at 500 eV (PAW, Γ point, dipole correction) then relaxed it for up to 12 steps, towards 0.12 eV/Å. Atoms tagged 0 stayed where the potentials put them, and those tagged 2 moved as one body. The undoped stacks' and crystalline oxides' values were calculated beforehand in our DFT code, with the same PAW files. A threshold shift is the vacuum step of a blank, which is the same stack with a layer of HfO₂, less this stack's. The learned potential is poor for open 4f shells, so it melted La in place of Pr, and only the DFT relaxation tells the two apart. There Pr is trivalent, with its 4f electrons held in the core, so their levels are left out of the gap.", "check_against_measurements": "This method missed its check: for six elements, differences between mean shifts were 0.32 V off, where 0.25 was allowed and predicting no change gives 0.44. That supports a large change's direction, and not its size. The other quantities are unchecked. No measured shift was compared for Pr. No measured shift was compared for W.", "limits": "There is no silicon channel, gate metal or fixed charge, and the layer was put at the interface by hand. The potentials have no explicit long-range electrostatics. PET-MAD's energies favour large dipoles more than r²SCAN's do, so it probably exaggerates differences between layers. The slab's free faces can set its gap. The melt's height is fixed by an assumed volume for each oxide, which the added thickness mostly repeats.", "note": "This is one small glass. Its step scatters from glass to glass by 0.6 to 1.2 V, depending on the layer, so only the mean of many is a prediction. A state's shares are as our DFT code divides it among the atoms, and another division would give other shares.", "caution": "Some of these results are doubtful; see the notes after them.", "zero_of_the_shifts": "The blank only adds HfO₂ to HfO₂, which should shift nothing, yet its vacuum step lies 0.26 ± 0.05 V from that of the stack with no layer, for an unknown cause. So the zero of these shifts is unsure by about that much, and those from the blank were mostly more negative than the measured ones.", "threshold_shift_of_all_cells_V": {"mean": -0.408, "standard_error": 0.081, "cells": 127, "mean_from_the_stack_with_no_layer": -0.145}, "r2SCAN": {"vacuum_step_hafnia_less_silica_eV": -0.975, "slab_gap_eV": 2.765, "highest_filled_state_shares": {"O": 0.94, "Si": 0.0, "Hf": 0.06, "Pr": 0.0, "W": 0.0}, "lowest_empty_state_shares": {"O": 0.38, "Si": 0.0, "Hf": 0.05, "Pr": 0.0, "W": 0.56}, "threshold_shift_V": 0.227, "largest_force_left_eV_per_angstrom": 0.543, "dopants": {"Pr": {"effective_coordination_number": 5.5, "oxygen_bond_angstrom": 2.396, "share_of_its_oxygens_on_Si": 0.43, "share_of_its_oxygens_on_Hf": 0.39}, "W": {"effective_coordination_number": 4.31, "oxygen_bond_angstrom": 1.816, "share_of_its_oxygens_on_Si": 0.17, "share_of_its_oxygens_on_Hf": 0.5}}, "Si_O_Si_bridges": 43, "oxygens_on_one_Si": 10, "O_O_bonds": 0}, "structure_from_the_learned_potentials": {"cell_angstrom": [10.5, 10.5, 30.0], "elements": "O Si Si O Si Si O O O O O O O O Si Si O Si O O Si O Si O O O O O O O O O Si Si Si Si O Si O O O O O O O O O Si Si Si O O Si O Si Si Si O O Si O Si O O O O O O O O Si O O O O Hf O Hf Hf O O Hf O O Hf O O O O O O O O O Hf O O O O Hf Hf O Hf Hf Hf O O Hf O Hf O O Hf Hf Hf O Hf O Hf Hf O Hf O O O O O O O O O O O O Hf O O Hf O O Hf Hf O O O O O O O Pr O O Pr O O O O O Pr Pr O O W W O O O W W O", "tags": "00111101010010011110101010000111100000111001111110000100010111100000100121211221211121122222111212121221122221222221121211111112212111122221121211111111111111111111111111", "positions_angstrom": [[3.792, 8.636, 7.606], [7.759, 6.128, 5.874], [9.813, 1.082, 9.367], [5.234, 9.665, 12.423], [0.167, 8.688, 8.96], [9.344, 9.049, 15.535], [2.529, 9.743, 5.677], [3.922, 5.249, 9.782], [0.84, 8.974, 7.481], [9.674, 7.305, 9.012], [9.82, 1.981, 8.009], [0.315, 0.647, 5.989], [1.134, 8.305, 10.169], [5.934, 2.507, 5.583], [5.158, 8.145, 8.348], [8.342, 2.003, 11.828], [0.717, 3.829, 11.198], [3.211, 1.055, 9.059], [7.251, 1.049, 12.544], [5.305, 6.587, 7.965], [3.421, 2.489, 11.689], [7.894, 6.068, 7.484], [6.148, 7.042, 11.057], [7.062, 10.428, 5.537], [6.474, 3.16, 9.507], [6.581, 5.103, 5.425], [7.075, 1.338, 7.735], [5.059, 8.904, 5.3], [7.426, 7.683, 5.464], [5.386, 8.092, 9.973], [4.691, 1.688, 12.248], [6.088, 0.636, 10.265], [7.387, 4.238, 10.295], [0.003, 4.905, 6.012], [1.467, 10.311, 6.762], [2.9, 5.617, 5.806], [6.392, 8.9, 7.605], [5.436, 4.038, 5.891], [7.777, 3.539, 11.706], [2.443, 6.356, 11.753], [8.562, 1.564, 10.268], [0.161, 3.307, 5.859], [8.515, 2.015, 5.686], [6.601, 5.647, 10.347], [5.213, 0.507, 20.069], [0.605, 1.323, 10.316], [3.15, 2.357, 10.083], [0.666, 2.305, 11.634], [6.082, 1.638, 8.987], [7.073, 1.446, 6.117], [10.377, 5.223, 7.611], [4.625, 1.343, 8.315], [3.629, 8.592, 5.971], [8.814, 4.782, 9.61], [6.535, 8.962, 5.966], [9.963, 1.967, 6.389], [4.356, 5.309, 8.23], [3.734, 4.036, 12.08], [9.2, 5.596, 5.291], [3.732, 5.479, 11.392], [3.262, 10.25, 9.957], [5.81, 0.544, 11.884], [9.695, 9.983, 9.125], [1.372, 5.433, 5.338], [4.016, 4.548, 5.219], [2.956, 5.472, 7.432], [5.168, 4.098, 7.506], [2.117, 0.875, 7.836], [2.057, 1.938, 12.428], [3.246, 7.139, 5.399], [9.157, 5.873, 8.464], [9.814, 1.96, 12.528], [4.323, 7.455, 24.781], [2.544, 8.03, 19.123], [0.825, 10.27, 24.736], [6.086, 5.068, 20.598], [3.983, 8.71, 21.179], [0.825, 3.65, 23.246], [4.325, 8.901, 23.259], [3.154, 5.204, 19.733], [6.077, 5.065, 22.764], [2.983, 6.895, 20.727], [7.846, 6.168, 20.214], [3.044, 0.593, 18.342], [4.324, 3.649, 23.248], [8.207, 1.138, 21.185], [4.194, 3.304, 16.514], [6.076, 10.314, 22.774], [0.824, 5.015, 24.721], [7.822, 10.269, 24.735], [7.827, 5.016, 24.721], [2.575, 5.063, 22.765], [8.052, 8.585, 21.129], [9.896, 7.854, 16.458], [3.973, 9.644, 19.439], [7.822, 2.211, 24.777], [0.976, 6.226, 20.659], [7.822, 7.456, 24.779], [0.888, 5.82, 17.809], [6.073, 6.311, 24.351], [0.84, 7.791, 17.968], [4.322, 2.209, 24.779], [0.825, 8.903, 23.261], [7.698, 0.789, 17.623], [3.955, 1.307, 16.767], [2.575, 2.535, 22.964], [9.575, 7.788, 22.969], [7.824, 8.902, 23.26], [9.573, 10.315, 22.779], [6.318, 1.855, 20.803], [6.073, 7.788, 22.968], [2.574, 10.316, 22.776], [9.574, 6.31, 24.351], [9.573, 1.068, 24.36], [2.574, 6.311, 24.351], [0.343, 8.815, 21.137], [9.35, 2.832, 20.407], [0.824, 2.211, 24.775], [9.352, 10.09, 20.57], [6.074, 1.064, 24.358], [8.01, 9.772, 16.079], [6.947, 7.923, 19.339], [4.956, 3.423, 21.0], [10.321, 1.17, 19.55], [0.642, 3.503, 21.054], [7.412, 2.175, 19.014], [9.655, 7.646, 19.084], [9.573, 2.536, 22.965], [4.328, 10.267, 24.733], [9.624, 1.585, 17.047], [4.325, 5.015, 24.721], [5.89, 4.605, 18.589], [9.679, 4.135, 18.972], [0.702, 9.919, 17.965], [9.636, 6.958, 20.96], [9.575, 5.063, 22.763], [6.072, 2.536, 22.964], [7.823, 3.65, 23.246], [2.575, 7.789, 22.969], [1.546, 2.774, 18.242], [1.317, 4.539, 19.364], [2.574, 1.066, 24.358], [5.86, 0.845, 16.89], [0.824, 7.456, 24.78], [7.309, 7.65, 11.93], [0.091, 10.056, 15.243], [1.835, 1.122, 16.121], [5.35, 8.822, 18.314], [9.022, 8.462, 14.024], [0.358, 5.982, 10.998], [3.812, 10.227, 15.496], [2.037, 8.303, 16.154], [5.802, 8.398, 15.991], [8.925, 5.852, 14.895], [7.197, 7.149, 17.537], [2.073, 9.412, 13.546], [9.095, 5.911, 12.352], [4.683, 6.211, 16.418], [3.238, 8.764, 11.515], [8.887, 5.602, 17.249], [4.864, 6.545, 11.943], [7.987, 9.849, 18.934], [0.724, 1.219, 17.772], [8.21, 6.863, 13.607], [5.305, 6.84, 20.225], [7.66, 3.698, 21.168], [6.562, 6.917, 14.354], [1.96, 9.798, 15.23], [5.366, 4.656, 16.89], [6.879, 4.361, 16.073]]}, "structure_after_r2SCAN": {"cell_angstrom": [10.5, 10.5, 30.0], "elements": "O Si Si O Si Si O O O O O O O O Si Si O Si O O Si O Si O O O O O O O O O Si Si Si Si O Si O O O O O O O O O Si Si Si O O Si O Si Si Si O O Si O Si O O O O O O O O Si O O O O Hf O Hf Hf O O Hf O O Hf O O O O O O O O O Hf O O O O Hf Hf O Hf Hf Hf O O Hf O Hf O O Hf Hf Hf O Hf O Hf Hf O Hf O O O O O O O O O O O O Hf O O Hf O O Hf Hf O O O O O O O Pr O O Pr O O O O O Pr Pr O O W W O O O W W O", "tags": "00111101010010011110101010000111100000111001111110000100010111100000100121211221211121122222111212121221122221222221121211111112212111122221121211111111111111111111111111", "positions_angstrom": [[3.792, 8.636, 7.606], [7.759, 6.128, 5.874], [9.804, 1.109, 9.383], [5.153, 9.826, 12.509], [0.178, 8.706, 8.964], [9.351, 10.135, 15.175], [2.529, 9.743, 5.677], [3.958, 5.248, 9.792], [0.84, 8.974, 7.481], [9.694, 7.307, 9.004], [9.82, 1.981, 8.009], [0.315, 0.647, 5.989], [1.16, 8.324, 10.157], [5.934, 2.507, 5.583], [5.158, 8.145, 8.348], [8.319, 2.069, 11.824], [0.716, 3.906, 11.238], [3.2, 1.086, 9.061], [7.21, 1.137, 12.538], [5.305, 6.587, 7.965], [3.375, 2.571, 11.641], [7.894, 6.068, 7.484], [6.126, 7.094, 11.047], [7.062, 10.428, 5.537], [6.472, 3.186, 9.516], [6.581, 5.103, 5.425], [7.075, 1.338, 7.735], [5.059, 8.904, 5.3], [7.426, 7.683, 5.464], [5.297, 8.102, 9.977], [4.71, 1.843, 12.114], [6.106, 0.635, 10.252], [7.38, 4.281, 10.295], [0.003, 4.905, 6.012], [1.467, 10.311, 6.762], [2.9, 5.617, 5.806], [6.392, 8.9, 7.605], [5.436, 4.038, 5.891], [7.778, 3.618, 11.717], [2.468, 6.461, 11.694], [8.546, 1.607, 10.271], [0.161, 3.307, 5.859], [8.515, 2.015, 5.686], [6.64, 5.714, 10.357], [5.083, 1.736, 19.881], [0.582, 1.393, 10.336], [3.08, 2.427, 10.043], [0.63, 2.387, 11.641], [6.083, 1.652, 8.985], [7.073, 1.446, 6.117], [10.377, 5.223, 7.611], [4.625, 1.343, 8.315], [3.629, 8.592, 5.971], [8.823, 4.804, 9.628], [6.535, 8.962, 5.966], [9.963, 1.967, 6.389], [4.356, 5.309, 8.23], [3.649, 4.107, 12.1], [9.2, 5.596, 5.291], [3.726, 5.532, 11.385], [3.251, 10.325, 10.005], [5.778, 0.633, 11.862], [9.711, 10.004, 9.155], [1.372, 5.433, 5.338], [4.016, 4.548, 5.219], [2.956, 5.472, 7.432], [5.168, 4.098, 7.506], [2.117, 0.875, 7.836], [2.033, 2.009, 12.458], [3.246, 7.139, 5.399], [9.157, 5.873, 8.464], [9.782, 2.044, 12.524], [4.345, 8.677, 24.486], [2.524, 9.232, 18.872], [0.848, 11.491, 24.441], [6.105, 6.249, 20.319], [3.999, 9.914, 20.893], [0.847, 4.871, 22.951], [4.348, 10.123, 22.964], [3.131, 6.413, 19.38], [6.099, 6.286, 22.469], [3.018, 8.082, 20.438], [7.806, 7.418, 19.948], [3.046, 1.819, 17.955], [4.346, 4.87, 22.953], [8.206, 2.338, 20.855], [4.199, 4.451, 16.248], [6.099, 11.536, 22.479], [0.846, 6.237, 24.426], [7.845, 11.491, 24.44], [7.849, 6.238, 24.426], [2.597, 6.285, 22.47], [8.049, 9.822, 20.843], [9.897, 9.029, 16.204], [3.864, 10.902, 19.18], [7.844, 3.433, 24.482], [0.969, 7.426, 20.388], [7.844, 8.678, 24.484], [0.842, 7.032, 17.537], [6.096, 7.533, 24.056], [0.84, 9.008, 17.712], [4.345, 3.431, 24.484], [0.847, 10.125, 22.966], [7.612, 1.937, 17.279], [3.906, 2.461, 16.35], [2.598, 3.756, 22.669], [9.597, 9.01, 22.674], [7.847, 10.124, 22.965], [9.596, 11.537, 22.484], [6.304, 3.039, 20.497], [6.096, 9.01, 22.673], [2.596, 11.537, 22.482], [9.596, 7.532, 24.056], [9.595, 2.29, 24.065], [2.596, 7.533, 24.056], [0.337, 10.028, 20.835], [9.432, 4.027, 20.213], [0.847, 3.433, 24.48], [9.359, 11.299, 20.216], [6.096, 2.286, 24.063], [8.006, 10.873, 15.684], [6.831, 9.177, 19.14], [4.955, 4.633, 20.728], [10.285, 2.417, 19.266], [0.727, 4.686, 20.793], [7.2, 3.292, 18.629], [9.649, 8.833, 18.804], [9.596, 3.758, 22.67], [4.351, 11.489, 24.438], [9.542, 2.724, 16.723], [4.348, 6.237, 24.426], [5.892, 5.844, 18.312], [9.643, 5.407, 18.835], [0.616, 11.13, 17.8], [9.638, 8.159, 20.674], [9.598, 6.285, 22.468], [6.095, 3.758, 22.67], [7.846, 4.872, 22.951], [2.597, 9.011, 22.674], [1.403, 3.974, 17.919], [1.309, 5.746, 19.062], [2.597, 2.288, 24.064], [5.769, 1.808, 16.505], [0.847, 8.677, 24.485], [7.211, 7.909, 11.831], [0.107, 11.136, 14.842], [1.749, 2.247, 15.798], [5.247, 10.043, 18.111], [9.116, 9.375, 13.71], [0.357, 6.084, 10.981], [3.724, 11.468, 14.939], [2.082, 9.628, 16.005], [5.81, 9.602, 15.75], [9.061, 6.806, 14.839], [7.139, 8.436, 17.363], [2.061, 9.871, 13.321], [9.265, 6.654, 12.33], [4.658, 7.415, 16.146], [3.213, 8.802, 11.551], [8.842, 6.889, 17.161], [4.894, 6.542, 11.97], [7.933, 11.045, 18.615], [0.676, 2.395, 17.382], [8.332, 7.719, 13.507], [5.23, 7.988, 20.019], [7.671, 4.879, 20.866], [6.77, 8.011, 14.358], [1.964, 10.844, 14.758], [5.329, 5.854, 16.624], [6.838, 5.574, 15.813]]}, "notes_on_the_results": {"known_limit": "Where our DFT code holds a lanthanide's 4f shell in the core, it uses pslibrary's PAW files with an added f projector. That projector was set by agreement with VASP, so a repeat in VASP isn't wholly independent. "}, "run_times": ["melt and quench of 2 cells with the learned potential PET-MAD, 64 runs (170 atoms): 2,576 to 5,684 s each on 4 vCPUs (AMD EPYC, Intel Xeon).", "r²SCAN relaxation in our DFT code, 128 runs (170 atoms): 158 to 1,750 s each on 16 vCPUs (AMD EPYC, Intel Xeon).", "HSE06 single point in our DFT code, 4 runs (170 atoms): 580 to 999 s each on 16 vCPUs (AMD EPYC, Intel Xeon)."]}